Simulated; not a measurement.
{"formula": "RbTlOsCl6", "space_group": "C2", "property": "Mössbauer parameters", "of": {"nucleus": "189Os"}, "method": {"name": "r²SCAN+rVV10", "program": "dft", "known_error": "In our tests its isomer shifts missed 5 measured ones by 0.18 mm/s on average, of a range of 5.3."}, "notes": ["The parameters are for atoms at rest. They are calculated with harder PAW data than usual. Velocities are for the γ ray of 36.2 keV. The coupling is eQVzz, for the ground level's tabulated quadrupole moment Q of +860 mb (Stone, IAEA, INDC(NDS)-0833, 2021).", "The hyperfine field rests on the calculated magnetic order, leaves out its orbital and dipolar parts, which can be as large, and isn't given as a value. It has hardly been tested at this nucleus, and may be several times off.", "The isomer shift is against a source of ¹⁸⁹Ir, from the density at the nucleus by a straight line that is fitted to the measured shifts of 5 sites. So few sites, none of them in an alloy, make the known error itself unsure, and three of them are complex ions, which we calculated in salts of our own choice. We haven't compared this nucleus's calculated couplings with measured ones.", "Spin–orbit coupling is left out, which can move the gradients at and beside Tl and Os. In our tests it moved some heavy elements' by next to nothing, and Bi's in Bi₂Se₃ by over half.", "The gradients are those of the magnetic state, whose order, uneven filling of the orbitals or slight distortion can give a site a gradient or an asymmetry that the structure's symmetry forbids.", "The gradient at Os depends on how its open d shell is filled, which spin–orbit coupling, left out here, can change. In our tests on four salts of Fe with nearly degenerate d orbitals, the splittings were mostly 1.6 to 3 times too large.", "The remaining notes are on the crystal's structure and ground state.", "Without a U, the gap in r²SCAN+rVV10 of a compound with moments on an open d shell can be several times too narrow.", "The magnetic orders were compared without spin–orbit coupling, which is strong on Os, and can change which is lowest.", "r²SCAN+rVV10 can choose the wrong magnetic order, or give one to a crystal that really has none."], "caution": "The crystal's structure or ground state is in some doubt; see the notes after the results.", "structure": {"cell": {"a": 14.577, "b": 11.789, "c": 7.179, "beta": 118.46}, "sites": [["Rb", "2a", 0, 0, 0], ["Rb", "2b", 0, 0.3503, 0.5], ["Tl", "4c", 0.1797, 0.6374, 0.1038], ["Os", "4c", 0.2373, 0.2718, 0.3024], ["Cl", "4c", 0.1134, 0.4109, 0.2287], ["Cl", "4c", 0.136, 0.2027, 0.9518], ["Cl", "4c", 0.1427, 0.6286, 0.6224], ["Cl", "4c", 0.1466, 0.1541, 0.4296], ["Cl", "4c", 0.1671, 0.843, 0.3545], ["Cl", "4c", 0.1759, 0.8917, 0.8243]], "relaxed_in": "r²SCAN+rVV10", "starting_structure": "a calculated one from the Alexandria database"}, "values": {"sites": {"Os": {"isomer_shift_mm_per_s": 1.04, "contact_hyperfine_field_T": null}}}, "ground_state": {"method": "r²SCAN+rVV10", "program": "dft", "energy_above_hull_meV_per_atom": 95, "magnetic_order": "antiferromagnetic"}, "notes_on_the_results": {"notes": ["At Os the calculation gives a contact hyperfine field of size 59.2 T.", "By Löwdin's projections, Os's d orbitals hold 6.36 electrons, and dxy + dx²−y² − (dxz + dyz)/2 − dz² is +0.62, with z along the axis of Vzz. These counts move charge from anions to cations, so they compare only between sites with like neighbours, and to about 0.03 electron. A positive imbalance makes Vzz more positive, but uneven p orbitals, which aren't counted, often outweigh it.", "The remaining notes are on the crystal's structure and ground state.", "The crystal's relaxation began in space group P312 with 9 atoms in the primitive cell, and didn't keep that symmetry.", "The ground state's band edges weren't searched for again with spin–orbit coupling, so its gap with that may be too wide."]}, "run_times": {"this_property": ["r²SCAN+rVV10 single point with electric field gradients (36 atoms, 48 k-points, spin-polarised, 800 eV cutoff): 11 min on 16 vCPUs (Intel Xeon).", "r²SCAN+rVV10 single point (36 atoms, 48 k-points, spin-polarised): 3.4 min on 16 vCPUs (AMD EPYC).", "Together these used 3.7 vCPU-hours."]}}